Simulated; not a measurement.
{"formula": "ScMg3Pd3", "space_group": "R3m", "property": "plasma frequency and Fermi velocity", "method": {"name": "r²SCAN", "program": "The DFT code and BoltzTraP2 26.3.1", "known_error": "In our tests on 28 metals, its plasma frequencies missed the measured ones by 13% in the median and were mostly too high, most of all in the magnets Fe and FeSn, at 1.7 and 2.6 times the measured."}, "notes": ["BoltzTraP2 interpolated the bands from 3588 irreducible k-points. The sums over the Fermi surface are at 300 K, without spin–orbit coupling. The plasma frequency is Drude's, unscreened. All electrons are taken to have one mean free path λ, which isn't calculated. Correlations that make electrons heavier are left out."], "values": {"plasma_frequency_eV": 4.31, "rms_fermi_velocity_1e5_m_per_s": 6.13, "resistivity_times_mean_free_path_1e-16_ohm_m2": 18.7, "lowest_plasma_frequency_eV": 4.22, "highest_plasma_frequency_eV": 4.47, "resistivity_times_mean_free_path_along_best_axis_1e-16_ohm_m2": 16.4, "resistivity_times_mean_free_path_along_worst_axis_1e-16_ohm_m2": 20.0}, "structure": {"cell": {"a": 8.933, "c": 5.503}, "sites": [["Sc", "3a", 0, 0, 0], ["Mg", "9b", 0.1425, 0.8575, 0.4493], ["Pd", "9b", 0.1669, 0.8331, 0.9249]], "relaxed_in": "r²SCAN", "starting_structure": "a calculated one from the Alexandria database"}, "ground_state": {"method": "r²SCAN", "program": "dft", "energy_above_hull_meV_per_atom": 81, "magnetic_order": "none"}, "notes_on_the_results": {"notes": ["The plasma frequency is 4.22 eV in the ab plane and 4.47 along c, with a root mean square of 4.31. On their own k-mesh, these sums have 0.34 states per eV and atom at the Fermi level.", "The resistivity times λ is 20.0 × 10⁻¹⁶ Ω m² in the ab plane and 16.4 along c, with a harmonic mean of 18.7."]}, "run_times": {"this_property": ["r²SCAN single point with band energies, 2 runs (7 atoms, 7×7×7 k-mesh): 18 s (bands at 85 k-points) and 28 s (bands at 189 k-points) on 4 vCPUs (AMD EPYC).", "r²SCAN single point with band energies, 8 runs (7 atoms, 7×7×7 k-mesh): from 12 s (bands at 489 k-points) to 40 s (bands at 1,794 k-points) on 16 vCPUs (AMD EPYC), summing to 3.0 min.", "BoltzTraP2, band interpolation and Boltzmann transport, 4 runs (7 atoms, 5 bands): from 8 s (85 irreducible k-points) to 20 s (1,313 irreducible k-points) on 4 vCPUs (AMD EPYC), summing to 44 s.", "BoltzTraP2, band interpolation and Boltzmann transport (7 atoms, 5 bands, 3,588 irreducible k-points): 51 s on 32 vCPUs (AMD EPYC).", "Together these used 80 vCPU-minutes."]}}